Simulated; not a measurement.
{"formula": "Ti5Nb5Ge6", "space_group": "Amm2", "property": "relaxed structure and formation energy", "method": {"name": "r²SCAN", "program": "dft", "known_error": "On alloys and other crystals with few anions or none in our tests, it missed measured formation enthalpies by 0.05 eV per atom and volumes by 1.5% on average. Its competing phases and elements may have used any of our builds. Put on one zero, their energies agreed within 0.13 meV per atom in nine of ten, but about one magnetic run in fifty ended in another state."}, "notes": ["A learned potential took the relaxation's first steps, and DFT finished it. No distortion of lower symmetry was looked for, except any that an order of spins or orbitals brings, so the crystal may be unstable against one.", "The hull is built from a list of measured and predicted phases of these elements, in the same method. Most of those were relaxed by a learned potential and then loosely by DFT, which in a few left the potential's cell as it was.", "In our tests the cohesive energies of 22 transition metals missed by 0.4 eV per atom on average, and a compound carries its elements' errors in proportion.", "The states at the Fermi level are averaged over about 0.1 eV.", "A label such as Ti1 counts that element's sites, in the structure's order.", "The formation energy is relative to ω-Ti (lower in r²SCAN than its usual form), bcc Nb and diamond Ge."], "caution": "Some of these results are doubtful; see the notes after them.", "values": {"formation_energy_eV_per_atom": -0.626, "energy_above_hull_meV_per_atom": 46, "cohesive_energy_eV_per_atom": 5.55, "band_gap_eV": 0.0, "states_at_fermi_level_per_eV_per_atom": 0.68, "unenhanced_sommerfeld_coefficient_mJ_per_K2_per_mol_of_atoms": 1.6, "density_g_per_cm3": 7.27, "volume_Å3_per_atom": 16.26, "magnetic_order": "none", "dimensions_of_bonding": 3, "is_polar": true, "nearest_neighbours_Å": {"Ti–Ti": 2.57, "Nb–Ge": 2.62, "Ti–Ge": 2.62}, "neighbours": {"Ti1": "5 Ge (2 at 2.62, 1 at 2.78 and 2 at 2.90 Å), 6 Nb (4 at 3.16 and 2 at 3.19 Å) and 4 Ti at 3.29 Å", "Ti2": "3 Ti (1 at 2.57, 1 at 2.61 and 1 at 3.29 Å), 6 Ge at 2.63 to 2.70 Å and 5 Nb at 3.08 to 3.40 Å", "Nb1": "5 Ge (2 at 2.70, 1 at 2.96 and 2 at 2.99 Å), 6 Nb (2 at 2.92 and 4 at 3.15 Å) and 4 Ti at 3.40 Å", "Nb2": "5 Ge at 2.62 to 2.82 Å, 5 Ti (2 at 3.08, 1 at 3.19 and 2 at 3.21 Å) and 5 Nb (2 at 3.15, 2 at 3.21 and 1 at 3.43 Å)", "Nb3": "5 Ge at 2.63 to 2.82 Å, 4 Nb (1 at 2.92, 2 at 3.21 and 1 at 3.26 Å) and 6 Ti (2 at 3.16, 2 at 3.19 and 2 at 3.26 Å)", "Ge1": "4 Nb (2 at 2.65 and 2 at 2.99 Å), 5 Ti (4 at 2.67 and 1 at 2.78 Å) and 2 Ge at 2.98 Å", "Ge2": "3 Nb (2 at 2.66 and 1 at 2.96 Å), 6 Ti (4 at 2.69 and 2 at 2.90 Å) and 2 Ge at 2.98 Å", "Ge3": "4 Nb (1 at 2.62, 1 at 2.71 and 2 at 2.82 Å), 5 Ti (1 at 2.62, 2 at 2.65 and 2 at 2.70 Å) and 2 Ge at 3.04 Å", "Ge4": "5 Nb at 2.63 to 2.82 Å, 4 Ti (2 at 2.63 and 2 at 2.67 Å) and 2 Ge at 3.04 Å"}, "lowest_mixture_of_other_formulas": [{"formula": "Ti3Nb7Ge6", "space_group": "Cm", "share_of_atoms": 0.714, "formation_energy_eV_per_atom": -0.641, "structure_is_from": "our own calculations"}, {"formula": "Ti5Ge3", "space_group": "P6_3/mcm", "share_of_atoms": 0.286, "formation_energy_eV_per_atom": -0.75, "structure_is_from": "the Materials Project"}], "energy_above_that_mixture_meV_per_atom": 46}, "structure": {"cell": {"a": 5.177, "b": 13.416, "c": 7.492}, "sites": [["Ti", "2a", 0, 0, 0], ["Ti", "8f", 0.2482, 0.1661, 0.2741], ["Nb", "2b", 0.5, 0, 0.5701], ["Nb", "4d", 0, 0.1277, 0.6409], ["Nb", "4e", 0.5, 0.1217, 0.8933], ["Ge", "2a", 0, 0, 0.371], ["Ge", "2b", 0.5, 0, 0.1743], ["Ge", "4d", 0, 0.1944, 0.9692], ["Ge", "4e", 0.5, 0.201, 0.5727]], "relaxed_in": "r²SCAN", "before_relaxation": {"source": "a calculated one from the Alexandria database", "space_group": "Amm2", "cell": {"a": 5.204, "b": 13.49, "c": 7.516}, "sites": [["Ti", "2a", 0, 0, 0], ["Ti", "8f", 0.2484, 0.1662, 0.2793], ["Nb", "2b", 0.5, 0, 0.5747], ["Nb", "4d", 0, 0.1271, 0.6458], ["Nb", "4e", 0.5, 0.1224, 0.9004], ["Ge", "2a", 0, 0, 0.374], ["Ge", "2b", 0.5, 0, 0.1801], ["Ge", "4d", 0, 0.1946, 0.9743], ["Ge", "4e", 0.5, 0.2005, 0.5788]]}}, "notes_on_the_results": {"notes": ["Learned potentials relaxed some other structures of this formula and put them higher, and DFT didn't calculate them, so one may still be lower.", "No lower state came from starting with parallel or opposed spins."]}, "run_times": {"relaxation_and_ground_state": ["The learned potential PET-MAD, first guess at the structure, which DFT may not use (16 atoms): 13 s on 4 vCPUs (AMD EPYC).", "r²SCAN single point, 3 runs (16 atoms): from 28 s (120 k-points, light settings) to 65 s (144 k-points, light settings) on 4 vCPUs (Intel Xeon), summing to 2.4 min.", "r²SCAN single point, 9 runs: from 14 s to 47 s (both of those: 16 atoms, 120 k-points, spin-polarised, light settings) on 16 vCPUs, summing to 3.8 min.", "r²SCAN relaxation (16 atoms, 175 k-points, 7 steps): 22 s on 16 vCPUs (AMD EPYC).", "r²SCAN single point with band energies (16 atoms, 192 k-points, bands at 166 k-points): 25 s on 16 vCPUs (AMD EPYC).", "Together these used 84 vCPU-minutes."]}}